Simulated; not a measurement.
{"formula": "Rb2NiPt2S4", "space_group": "Fmmm", "property": "electric field gradients and quadrupole couplings", "method": {"name": "r²SCAN+rVV10", "program": "our DFT code", "known_error": "In our tests on 74 crystals, 83 quadrupole couplings of various elements lay typically 10% from the measured ones, and within 25% four times in five, though small ones can be far off."}, "notes": ["The gradients are for atoms at rest. Vzz is the tensor's principal value of largest size. A coupling is the size of eQVzz/h, for the isotope's tabulated quadrupole moment Q (Stone, IAEA, INDC(NDS)-0833, 2021).", "Spin–orbit coupling is left out, which can move the gradients at and beside Pt. In our tests it moved some heavy elements' by next to nothing, and Bi's in Bi₂Se₃ by over half.", "The gradient at Ni is less sure than the known error says. In our repeats of gradients over 0.3 × 10²¹ V/m² that passed our other checks, our DFT code's and VASP's sizes differed by over a quarter at 17 of 48 sites of Ni and 12 of 44 of Ir, against 4% of all others."], "caution": "Some of these results are doubtful; see the notes after them.", "structure": {"cell": {"a": 6.434, "b": 10.072, "c": 13.169}, "sites": [["Rb", "8i", 0, 0, 0.3435], ["Ni", "4a", 0, 0, 0], ["Pt", "8e", 0.25, 0.25, 0], ["S", "16m", 0, 0.1638, 0.1121]], "relaxed_in": "r²SCAN+rVV10", "starting_structure": "a calculated one from the Open Quantum Materials Database"}, "values": {"sites": {"Rb": {"Vzz_1e21_V_per_m2": -3.67, "asymmetry": 0.71, "Vzz_axis": "along b (towards a neighbouring S)", "isotope": "87Rb", "quadrupole_coupling_size_MHz": 11.8, "highest_NQR_line_MHz": 6.41}, "Ni": {"Vzz_1e21_V_per_m2": -13.1, "asymmetry": 0.29, "isotope": "61Ni", "quadrupole_coupling_size_MHz": 51.2, "highest_NQR_line_MHz": 25.9}, "Pt": {"Vzz_1e21_V_per_m2": null}, "S": {"Vzz_1e21_V_per_m2": 4.27, "asymmetry": 0.96, "isotope": "33S", "quadrupole_coupling_size_MHz": 7.17, "highest_NQR_line_MHz": 4.09}}}, "ground_state": {"method": "r²SCAN+rVV10", "program": "our DFT code", "energy_above_hull_meV_per_atom": 4, "magnetic_order": "none"}, "notes_on_the_results": {"notes": ["In 10²¹ V/m², Vzz comes out as −12.2 (asymmetry 0.75) at Pt. That isn't given as a value, since it's what is left of large parts that cancel, on which our codes have disagreed.", "Where the asymmetry is near 1, Vzz's sign and axis say little.", "The remaining notes are on the crystal's structure and ground state.", "At its size, the gap in r²SCAN+rVV10 is typically 20 to 40% too narrow, by our tests, and can be under half the real one."]}, "run_times": {"this_property": ["Our DFT code, r²SCAN+rVV10 single point with electric field gradients (9 atoms, 192 k-points): 32 s on 4 vCPUs (Intel Xeon)."]}}